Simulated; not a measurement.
{"formula": "KHg(SCN)3", "space_group": "P2_1/m", "property": "elastic stiffness", "method": {"name": "r²SCAN, from the stresses under strains of about 1% with the atoms relaxed, at 0 K", "program": "dft", "known_error": "In our tests of r²SCAN on semiconductors and insulators without moments, the bulk modulus was typically 6% from the measured one (167 crystals), and the shear modulus 4%, mostly too high (57)."}, "notes": ["The constants are the independent ones, in Voigt's notation, with x along a and y in the plane of a and b.", "The first three moduli are a polycrystal's, as Hill's means of Reuss's and Voigt's bounds, and they give the sound speeds and the Debye temperature. The hydrostatic bulk modulus is a single crystal's, in the limit of zero pressure. The minimum conductivity is Cahill's estimate of what vibrations alone would carry in the same solid fully disordered, at high temperature, and isn't the crystal's.", "An elastically stable crystal can still have unstable vibrations.", "The values leave out spin–orbit coupling.", "The remaining notes are on the crystal's structure and ground state.", "The gap in r²SCAN is typically 20 to 30% too narrow, by our tests."], "values": {"bulk_modulus_GPa": 12.6, "shear_modulus_GPa": 5.2, "young_modulus_GPa": 13.8, "poisson_ratio": 0.32, "elastically_stable": true, "elastic_constants_GPa": {"C11": 22.4, "C12": 6.9, "C13": 4.2, "C22": 20.1, "C23": 10.4, "C33": 29.0, "C44": 2.7, "C55": 5.3, "C66": 5.2, "C15": 1.7, "C25": 0.0, "C35": -3.3, "C46": 1.1}, "density_g_per_cm3": 2.98, "hydrostatic_bulk_modulus_GPa": 12.4, "bulk_modulus_bounds_GPa": [12.4, 12.7], "shear_modulus_bounds_GPa": [4.5, 6.0], "universal_anisotropy_index": 1.7, "bulk_over_shear_modulus": 2.4, "young_moduli_along_x_y_z_GPa": [19.4, 14.9, 21.4], "linear_compressibilities_along_x_y_z_per_TPa": [32.0, 28.5, 19.9], "longitudinal_sound_speed_km_per_s": 2.56, "transverse_sound_speed_km_per_s": 1.33, "mean_sound_speed_km_per_s": 1.48, "debye_temperature_K": 160, "minimum_lattice_thermal_conductivity_W_per_m_K": 0.38}, "measured": ["Measured on KHg(SCN)3 (monoclinic): density 3 g/cm³."], "structure": {"cell": {"a": 11.028, "b": 4.073, "c": 11.386, "beta": 115.49}, "sites": [["K", "2e", 0.2118, 0.25, 0.0957], ["Hg", "2e", 0.7753, 0.25, 0.3559], ["C", "2e", 0.4744, 0.25, 0.8559], ["C", "2e", 0.704, 0.25, 0.599], ["C", "2e", 0.9672, 0.25, 0.2146], ["N", "2e", 0.5874, 0.25, 0.8758], ["N", "2e", 0.7665, 0.25, 0.7118], ["N", "2e", 0.9405, 0.25, 0.1037], ["S", "2e", 0.0073, 0.25, 0.3726], ["S", "2e", 0.3145, 0.25, 0.829], ["S", "2e", 0.6063, 0.25, 0.4404]], "relaxed_in": "r²SCAN", "starting_structure": "a measured one from the Crystallography Open Database"}, "ground_state": {"method": "r²SCAN", "program": "dft", "energy_above_hull_meV_per_atom": 247, "magnetic_order": "none"}, "run_times": {"this_property": ["r²SCAN relaxation in a fixed cell for the elastic constants, 9 runs (22 atoms, 48 k-points): from 13 s (3 steps) to 46 s (8 steps) on 16 vCPUs, summing to 4.9 min."]}}